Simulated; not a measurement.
{"material": "amorphous Zr₇₁Ni₂₉", "family": "amorphous metals", "design": {"base": "Zr", "second": "Ni", "second_percent": 29, "third": null, "third_percent": 0, "fourth": null, "fourth_percent": 0}, "nominal_atomic_percent": {"Ni": 29.0, "Zr": 71.0}, "method": "One cell of this glass, which learned potentials quenched from the melt and DFT then relaxed. One cell's values scatter about the glass's. So fast a quench leaves more disorder than a real glass has, and the composition may really crystallise or unmix. VASP then calculated the cells in r²SCAN at one k-point, without spin. A cell counts as relaxed if no force is over 0.15 eV/Å. For the moduli, our DFT code relaxed the atoms of this cell further, to a tolerance of 0.01 eV/Å, in r²SCAN at one k-point, at VASP's volume and with spin treated as in VASP. Atoms moved by up to 1.00 Å, so the moduli are of a slightly different structure from the other values'. Our DFT code then relaxed the atoms again under each of six strains, at ±1%. A cell gives no moduli if an atom then moves by over 0.15 Å. One k-point is coarse for a metal, so a finer mesh could move the moduli either way. The moduli are Voigt's averages, an upper bound. Neighbours are counted within the mean of their solid-angle shells, and their means are over the atoms. The mean bond length averages each kind of bond's median. The formation energy is from the elements' crystals and molecules, whose runs had their own cutoff and k-meshes, with no correction.", "check_against_measurements": {"summary": "Against measurements on amorphous metals, this method's mean error, and its root-mean-square error in a change, were: density 3% high and 9% (31 cases); Young's modulus 9% low and 17% (58 cases, and 2 with no value). Over amorphous materials of all sorts, they were 1% high and 2% for 50 bond lengths, and 1% high and 13% for 53 coordination numbers. No formation energy or thermal conductivity was compared. Magnetisations were compared almost only for alloys rich in Fe, Co and Ni. The spins start parallel, so a dilute alloy can keep a moment here and really be no ferromagnet, as Co₄₅Y₅₅ did, with 0.12 T. Moduli for which DFT relaxed the atoms under strain, as here, weren't compared with measurements. In those that were, a learned potential proposed how the atoms shift, which relaxes them less fully, and so gives stiffer values. So this record's method is probably further below measured moduli, on average, than that comparison shows.", "properties": {"density": {"bar": "missed, with an error in a change of 9%, against a bar of 5.5% and 80% for predicting no change", "least_change_taken_as_resolved": "10%"}, "Young's modulus": {"bar": "unchecked", "least_change_taken_as_resolved": "22%"}}}, "atoms_in_the_cell": {"Ni": 29, "Zr": 71}, "density_g_per_cm3": 7.005, "youngs_modulus_gpa": 65.685, "mean_coordination": 12.24, "mean_bond_length_angstrom": 3.016, "formation_energy_ev_per_atom": -0.147, "bulk_modulus_gpa": 110.498, "shear_modulus_gpa": 23.444, "failures": [], "structure_from_the_learned_potential": {"cubic_cell_side_angstrom": 12.482, "positions_angstrom": {"Ni": [[5.718, 4.298, 11.897], [12.118, 6.689, 6.22], [7.489, 2.371, 11.509], [1.024, 8.938, 6.098], [1.632, 5.636, 9.801], [8.994, 9.008, 11.866], [10.701, 2.895, 3.58], [6.659, 12.159, 1.104], [3.096, 10.685, 1.809], [9.228, 3.831, 7.873], [10.902, 0.702, 0.115], [6.443, 6.733, 8.694], [7.546, 8.861, 3.57], [0.133, 2.031, 11.237], [1.565, 7.288, 11.677], [4.004, 10.464, 10.375], [5.957, 7.691, 1.561], [2.117, 4.203, 1.627], [3.875, 1.629, 8.157], [11.994, 6.777, 10.467], [4.529, 11.839, 7.86], [8.797, 4.386, 3.916], [9.576, 0.269, 4.357], [10.583, 9.398, 2.859], [8.146, 8.13, 9.751], [0.159, 10.334, 8.257], [7.223, 5.981, 3.071], [4.503, 0.346, 2.575], [3.613, 8.263, 2.681]], "Zr": [[12.003, 7.457, 3.8], [7.637, 8.347, 6.909], [2.534, 0.094, 9.818], [10.816, 4.564, 5.777], [12.218, 10.666, 4.793], [8.633, 10.746, 1.916], [11.271, 12.255, 2.524], [3.617, 7.656, 9.835], [5.515, 10.151, 2.439], [10.109, 3.003, 11.753], [9.595, 6.238, 11.38], [4.425, 7.384, 6.998], [11.645, 7.698, 0.517], [10.829, 8.952, 6.833], [7.723, 4.589, 0.909], [2.937, 10.08, 4.524], [1.235, 9.752, 10.853], [1.828, 0.114, 3.21], [6.331, 6.861, 11.421], [5.806, 2.161, 1.114], [9.714, 6.515, 8.137], [1.401, 12.265, 6.901], [7.286, 5.227, 6.445], [10.977, 10.547, 12.472], [6.653, 9.915, 11.847], [2.342, 2.534, 6.33], [5.599, 10.123, 5.696], [12.186, 1.506, 4.968], [8.974, 10.4, 4.969], [7.234, 12.189, 6.945], [12.447, 2.391, 1.664], [10.569, 12.122, 7.014], [6.142, 12.429, 9.877], [5.578, 7.362, 4.287], [1.863, 3.067, 9.594], [11.935, 2.128, 7.844], [3.788, 8.66, 0.152], [4.328, 0.463, 5.448], [4.263, 4.7, 5.51], [4.436, 4.815, 8.66], [4.707, 5.33, 2.01], [0.727, 7.677, 8.409], [10.596, 5.058, 2.063], [2.86, 9.896, 7.857], [8.897, 1.867, 2.075], [3.394, 5.233, 11.677], [7.51, 4.377, 9.796], [1.778, 6.659, 1.772], [9.196, 7.047, 4.632], [2.321, 7.052, 4.839], [8.893, 1.478, 9.0], [6.148, 2.511, 7.272], [11.675, 12.255, 9.96], [10.794, 8.949, 9.96], [6.896, 0.21, 3.795], [3.41, 2.69, 3.315], [8.931, 2.255, 5.727], [1.386, 5.064, 7.129], [0.824, 4.46, 3.955], [8.577, 7.65, 1.464], [8.646, 10.757, 9.191], [6.452, 3.355, 3.912], [2.717, 2.289, 0.114], [0.895, 9.651, 1.976], [0.298, 4.746, 12.104], [4.889, 2.448, 10.409], [11.453, 4.504, 9.312], [5.839, 9.531, 8.868], [4.254, 12.019, 12.471], [8.557, 0.071, 11.829], [1.058, 12.263, 0.15]]}}, "structure_relaxed_by_dft": {"cubic_cell_side_angstrom": 12.47, "positions_angstrom": {"Ni": [[5.745, 4.222, 11.783], [12.152, 6.728, 6.157], [7.582, 2.436, 11.52], [0.933, 9.082, 6.086], [1.637, 5.617, 9.883], [8.984, 8.967, 11.832], [10.786, 2.968, 3.608], [6.587, 12.15, 1.08], [3.05, 10.599, 1.704], [9.351, 3.789, 7.893], [10.944, 0.704, 0.043], [6.425, 6.642, 8.697], [7.527, 8.889, 3.551], [0.125, 2.049, 11.125], [1.573, 7.233, 11.757], [3.894, 10.427, 10.358], [5.984, 7.736, 1.537], [2.223, 4.053, 1.739], [3.875, 1.602, 8.144], [11.981, 6.747, 10.477], [4.501, 11.774, 7.938], [8.917, 4.545, 3.921], [9.533, 0.274, 4.428], [10.545, 9.427, 2.789], [8.084, 8.058, 9.75], [0.146, 10.34, 8.342], [7.237, 6.049, 3.072], [4.515, 0.261, 2.584], [3.615, 8.199, 2.664]], "Zr": [[11.965, 7.471, 3.728], [7.685, 8.433, 7.079], [2.442, 0.026, 9.71], [10.926, 4.615, 5.774], [12.087, 10.639, 4.666], [8.545, 10.752, 1.956], [11.15, 12.398, 2.454], [3.529, 7.52, 9.768], [5.442, 10.165, 2.492], [10.149, 3.025, 11.732], [9.522, 6.165, 11.299], [4.412, 7.271, 7.055], [11.649, 7.584, 0.49], [10.794, 9.021, 6.834], [7.704, 4.654, 0.845], [2.875, 10.131, 4.412], [1.205, 9.692, 10.872], [1.828, 0.163, 2.949], [6.314, 6.839, 11.386], [5.847, 2.162, 1.103], [9.787, 6.489, 8.043], [1.245, 12.223, 6.878], [7.291, 5.217, 6.476], [10.923, 10.458, 0.087], [6.633, 9.851, 11.934], [2.345, 2.61, 6.449], [5.544, 10.076, 5.685], [12.253, 1.46, 4.873], [8.866, 10.433, 4.99], [7.122, 12.23, 6.978], [0.057, 2.412, 1.673], [10.47, 12.167, 7.008], [6.157, 12.336, 10.025], [5.6, 7.373, 4.321], [1.869, 3.033, 9.602], [11.928, 2.104, 7.804], [3.759, 8.542, 0.134], [4.226, 0.324, 5.535], [4.183, 4.777, 5.386], [4.449, 4.61, 8.582], [4.698, 5.36, 2.086], [0.596, 7.744, 8.438], [10.612, 5.016, 2.064], [2.859, 9.854, 7.752], [8.884, 2.055, 2.092], [3.472, 5.186, 11.709], [7.495, 4.39, 9.667], [1.756, 6.523, 1.815], [9.15, 7.133, 4.753], [2.301, 7.221, 4.873], [8.791, 1.484, 9.064], [6.079, 2.492, 7.008], [11.638, 12.212, 9.95], [10.666, 8.921, 9.93], [6.905, 0.356, 3.831], [3.596, 2.561, 3.374], [8.956, 2.344, 5.73], [1.651, 5.333, 7.291], [1.002, 4.424, 4.061], [8.602, 7.624, 1.472], [8.57, 10.805, 9.25], [6.614, 3.527, 3.845], [2.795, 2.232, 0.039], [0.876, 9.561, 1.927], [0.347, 4.659, 12.117], [5.035, 2.334, 10.305], [11.533, 4.499, 9.3], [5.742, 9.525, 8.949], [4.195, 11.951, 12.414], [8.57, 0.122, 11.946], [1.06, 12.238, 0.025]]}}, "run_times": ["tight r²SCAN relaxation in our DFT code, 6 runs (100 atoms): 61 to 378 s each on 16 vCPUs (AMD EPYC, Intel Xeon).", "r²SCAN relaxations in our DFT code at a strain of each sign, 26 runs (100 atoms): 85 to 195 s each on 16 vCPUs (AMD EPYC, Intel Xeon)."]}